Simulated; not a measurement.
{"material": "amorphous Si₆₈Li₂₁Y₁₁ oxide", "family": "silicate glasses and oxynitrides", "design": {"base": "Si", "second": "Y", "second_percent": 11, "third": "Li", "third_percent": 21, "fourth": null, "fourth_percent": 0, "nitrogen": 0}, "nominal_atomic_percent": {"Li": 7.98, "O": 61.98, "Si": 25.86, "Y": 4.18}, "method": "One cell of this glass, which learned potentials quenched from the melt and DFT then relaxed. One cell's values scatter about the glass's. Springs kept the hot anions from pairing. So fast a quench leaves more disorder than a real glass has, and the composition may really crystallise or unmix. VASP then calculated the cells in r²SCAN+rVV10 at one k-point, without spin. A learned potential proposes how the ions follow a strain or a field, and directions in which it slides are pinned. That can leave one cell's modulus a fifth too high. The moduli are Voigt's averages, an upper bound. Neighbours are counted within 1.32 times the cation's usual distance to its three nearest anions, and their means are over the cations. The mean bond length averages each kind of bond's median. The formation energy is from the elements' crystals and molecules, with no correction. The electrons' responses are plain r²SCAN's. The spectrum is of independent electrons on a finer mesh, with the empty bands raised by HSE06's shift. Tauc's line is fitted where α is 30,000 to 200,000 per cm, and no gap is given where it ends well below the cells' lowest transitions. The index is at 633 nm, from ε∞ in a finite field, with that spectrum's dispersion.", "check_against_measurements": {"summary": "Against measurements on dense films and bulk glasses of oxides and oxynitrides, this method's mean error, and its root-mean-square error in a change, were: density 1% low and 5% (45 cases); Young's modulus 18% low and 21% (29 cases); index 1% high and 3% (34 cases); dielectric constant κ 3% low and 37% (76 cases); Tauc gap 13% low and 23% (31 cases, and 1 with no value). Over amorphous materials of all sorts, they were 1% high and 2% for 50 bond lengths, and 1% high and 13% for 53 coordination numbers. No formation energy or thermal conductivity was compared.", "properties": {"density": {"bar": "met", "least_change_taken_as_resolved": "12%"}, "Young's modulus": {"bar": "missed, with an error in a change of 21% (23% among films), against a bar of 11% and 64% for predicting no change", "least_change_taken_as_resolved": "26%"}, "refractive index": {"bar": "missed, with an error in a change of 4.1% among films, against a bar of 3.5% and 19% for predicting no change", "least_change_taken_as_resolved": "7%"}, "dielectric constant κ": {"bar": "missed, with an error in a change of 37% (45% among films), against a bar of 15% and 90% for predicting no change", "least_change_taken_as_resolved": "57%"}, "Tauc gap": {"bar": "missed, with an error in a change of 23%, against a bar of 9% and 39% for predicting no change", "least_change_taken_as_resolved": "26%"}, "mean bond length": {"bar": "missed, with an error in a change of 2.7% among films, against a bar of 2% and 22% for predicting no change", "least_change_taken_as_resolved": "4%"}, "mean coordination number": {"bar": "missed, with an error in a change of 13% (15% among films), against a bar of 10% and 69% for predicting no change", "least_change_taken_as_resolved": "17%"}}}, "atoms_in_the_cell": {"Li": 8, "O": 62, "Si": 26, "Y": 4}, "density_g_per_cm3": 2.605, "youngs_modulus_gpa": 66.101, "mean_coordination": 4.026, "mean_bond_length_angstrom": 1.77, "formation_energy_ev_per_atom": -2.99, "static_dielectric_constant": 5.922, "refractive_index": 1.547, "tauc_gap_ev": 7.081, "bulk_modulus_gpa": 43.166, "shear_modulus_gpa": 26.552, "electronic_dielectric_constant": 2.364, "hse06_gap_between_levels_at_gamma_ev": 5.97, "failures": [], "structure_from_the_learned_potential": {"cubic_cell_side_angstrom": 11.095, "positions_angstrom": {"Li": [[2.753, 2.492, 10.148], [6.716, 0.815, 4.661], [5.493, 1.439, 1.14], [6.341, 7.525, 2.509], [2.912, 1.13, 2.428], [7.923, 2.988, 6.441], [6.448, 6.473, 6.063], [0.398, 1.044, 0.786]], "O": [[4.525, 0.276, 2.141], [1.201, 10.289, 8.06], [6.49, 4.184, 6.506], [4.513, 6.805, 2.527], [8.358, 3.123, 8.455], [5.813, 9.16, 1.012], [6.889, 4.589, 10.422], [8.492, 7.614, 8.064], [1.006, 4.46, 1.881], [9.489, 4.808, 10.158], [5.432, 9.259, 3.465], [3.349, 8.992, 1.703], [5.135, 10.988, 7.958], [2.303, 1.974, 4.235], [7.758, 9.934, 7.297], [1.991, 6.845, 2.296], [4.3, 8.307, 5.655], [1.306, 1.606, 9.117], [0.025, 6.896, 8.016], [1.553, 7.62, 5.455], [0.136, 6.057, 3.911], [7.327, 0.733, 8.778], [10.957, 3.558, 8.29], [8.367, 4.488, 1.574], [4.277, 5.169, 9.103], [9.872, 7.33, 5.801], [9.859, 8.94, 0.679], [7.413, 2.091, 1.67], [3.525, 6.816, 0.044], [10.514, 6.563, 1.488], [7.069, 9.119, 9.756], [1.952, 10.764, 5.324], [9.62, 9.619, 9.279], [4.664, 3.012, 4.856], [0.627, 8.094, 10.183], [7.068, 1.43, 6.385], [8.485, 0.147, 3.945], [6.917, 8.058, 5.208], [5.281, 5.653, 4.87], [3.438, 3.469, 2.555], [11.026, 0.974, 4.174], [0.845, 1.886, 6.461], [5.54, 0.131, 10.616], [0.558, 10.658, 10.622], [2.543, 4.626, 4.781], [4.542, 2.163, 9.338], [9.976, 1.157, 8.128], [9.821, 0.969, 1.806], [9.136, 2.736, 3.54], [1.677, 5.734, 9.661], [3.145, 11.051, 9.758], [3.017, 4.18, 0.082], [5.947, 10.476, 5.683], [8.263, 6.754, 0.281], [2.538, 7.8, 8.304], [9.024, 1.706, 10.561], [1.896, 2.054, 1.002], [7.78, 10.797, 0.647], [8.309, 7.923, 2.581], [10.735, 8.721, 3.911], [6.851, 3.806, 3.763], [9.189, 5.275, 7.436]], "Si": [[8.189, 5.142, 0.049], [2.276, 3.552, 1.399], [4.612, 0.559, 9.34], [9.24, 7.567, 1.326], [7.923, 3.374, 2.65], [9.695, 6.818, 7.336], [0.118, 7.465, 4.756], [1.574, 11.072, 9.354], [6.573, 10.028, 10.983], [0.609, 5.957, 2.366], [8.65, 1.563, 8.968], [6.626, 0.095, 7.153], [8.229, 9.12, 8.61], [3.194, 5.513, 10.208], [0.254, 2.023, 7.936], [3.203, 3.328, 4.189], [9.621, 1.166, 3.466], [10.707, 9.297, 10.448], [4.716, 9.804, 2.101], [3.386, 7.357, 1.548], [1.267, 1.056, 5.11], [9.555, 4.264, 8.65], [1.287, 7.17, 9.01], [8.49, 1.107, 0.87], [5.624, 9.013, 5.079], [5.813, 4.165, 5.028]], "Y": [[3.375, 6.562, 4.45], [8.69, 9.071, 4.376], [2.521, 9.205, 6.685], [5.837, 3.831, 8.694]]}}, "structure_relaxed_by_dft": {"cubic_cell_side_angstrom": 11.079, "positions_angstrom": {"Li": [[2.754, 2.499, 10.134], [6.686, 0.815, 4.644], [5.479, 1.457, 1.129], [6.329, 7.493, 2.5], [2.901, 1.104, 2.436], [7.938, 2.996, 6.429], [6.442, 6.441, 6.072], [0.387, 1.063, 0.776]], "O": [[4.541, 0.276, 2.159], [1.185, 10.269, 8.056], [6.506, 4.2, 6.483], [4.497, 6.789, 2.519], [8.351, 3.119, 8.436], [5.811, 9.137, 1.016], [6.876, 4.568, 10.391], [8.48, 7.599, 8.056], [1.001, 4.45, 1.88], [9.475, 4.816, 10.142], [5.439, 9.227, 3.468], [3.346, 8.985, 1.705], [5.131, 10.961, 7.944], [2.297, 1.971, 4.223], [7.769, 9.93, 7.282], [1.972, 6.844, 2.266], [4.291, 8.29, 5.653], [1.305, 1.602, 9.115], [0.021, 6.895, 8.017], [1.552, 7.634, 5.447], [0.143, 6.06, 3.906], [7.316, 0.731, 8.761], [10.949, 3.558, 8.284], [8.349, 4.492, 1.561], [4.259, 5.154, 9.061], [9.867, 7.327, 5.794], [9.839, 8.927, 0.694], [7.405, 2.086, 1.65], [3.525, 6.819, 0.025], [10.475, 6.539, 1.484], [7.056, 9.102, 9.735], [1.957, 10.742, 5.316], [9.612, 9.607, 9.275], [4.653, 3.002, 4.866], [0.632, 8.08, 10.186], [7.053, 1.444, 6.371], [8.458, 0.16, 3.942], [6.913, 8.03, 5.227], [5.265, 5.644, 4.852], [3.435, 3.485, 2.566], [11.002, 0.982, 4.192], [0.875, 1.89, 6.46], [5.535, 0.129, 10.605], [0.557, 10.644, 10.622], [2.532, 4.625, 4.8], [4.532, 2.158, 9.324], [9.967, 1.153, 8.099], [9.813, 0.964, 1.808], [9.125, 2.744, 3.525], [1.666, 5.716, 9.66], [3.142, 11.021, 9.744], [3.03, 4.183, 0.09], [5.951, 10.457, 5.675], [8.228, 6.758, 0.271], [2.542, 7.782, 8.304], [9.027, 1.696, 10.536], [1.912, 2.049, 0.997], [7.783, 10.771, 0.638], [8.284, 7.903, 2.593], [10.709, 8.731, 3.9], [6.822, 3.797, 3.735], [9.18, 5.266, 7.417]], "Si": [[8.166, 5.144, 0.038], [2.282, 3.553, 1.401], [4.606, 0.552, 9.327], [9.209, 7.554, 1.33], [7.908, 3.373, 2.632], [9.683, 6.809, 7.324], [0.118, 7.473, 4.744], [1.569, 11.052, 9.352], [6.565, 10.005, 10.969], [0.598, 5.948, 2.355], [8.642, 1.559, 8.943], [6.624, 0.1, 7.142], [8.223, 9.109, 8.598], [3.193, 5.506, 10.185], [0.261, 2.023, 7.926], [3.192, 3.328, 4.197], [9.605, 1.171, 3.464], [10.693, 9.281, 10.451], [4.721, 9.784, 2.11], [3.375, 7.349, 1.534], [1.27, 1.053, 5.107], [9.545, 4.262, 8.638], [1.283, 7.156, 9.008], [8.487, 1.099, 0.861], [5.624, 8.989, 5.083], [5.806, 4.158, 5.012]], "Y": [[3.361, 6.557, 4.451], [8.665, 9.071, 4.384], [2.534, 9.201, 6.697], [5.828, 3.824, 8.663]]}}, "run_times": ["melt and quench on the learned potential PET-MAD-S 1.6, 6 runs (97 to 100 atoms): 6,962 to 7,496 s each on 4 vCPUs (AMD EPYC).", "r²SCAN+rVV10 relaxation in VASP, 6 runs (97 to 100 atoms): 300 to 1,034 s each on 16 vCPUs (AMD EPYC, Intel Xeon).", "r²SCAN response to a field in VASP, 4 runs (100 atoms): 762 to 1,890 s each on 16 vCPUs (AMD EPYC, Intel Xeon).", "r²SCAN+rVV10 force constants in VASP, 4 runs (100 atoms): 410 to 796 s each on 16 vCPUs (Intel Xeon).", "r²SCAN+rVV10 elastic constants in VASP, 6 runs (97 to 100 atoms): 619 to 1,078 s each on 16 vCPUs (Intel Xeon).", "HSE06 levels in VASP, 4 runs (100 atoms): 94 to 136 s each on 16 vCPUs (AMD EPYC, Intel Xeon).", "r²SCAN optical spectrum in VASP, 4 runs (100 atoms): 370 to 828 s each on 16 vCPUs (AMD EPYC, Intel Xeon)."]}